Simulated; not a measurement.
{"formula": "Cu2InF8", "space_group": "C2/m", "property": "electric field gradients and quadrupole couplings", "method": {"name": "r²SCAN", "program": "dft", "known_error": "In our tests on 74 crystals, none a known magnet or with a U, 83 quadrupole couplings lay typically 10% from the measured ones, but small ones can be far off, and in four salts with nearly degenerate d orbitals Fe's Mössbauer splittings were mostly 1.6 to 3 times too large."}, "notes": ["The gradients are for atoms at rest. Vzz is the tensor's principal value of largest size. A coupling is the size of eQVzz/h, for the isotope's tabulated quadrupole moment Q (Stone, IAEA, INDC(NDS)-0833, 2021). A site's number counts its element's sites in the structure's order.", "Spin–orbit coupling is left out, which can move the gradients at and beside In. In our tests it moved some heavy elements' by next to nothing, and Bi's in Bi₂Se₃ by over half.", "The gradients are those of the magnetic state, whose order, uneven filling of the orbitals or slight distortion can give a site a gradient or an asymmetry that the structure's symmetry forbids. Where it makes a site's atoms differ, the largest is given. An NQR line leaves out the hyperfine field of that order, which would split it.", "The remaining notes are on the crystal's structure and ground state.", "Without a U, r²SCAN can turn an insulating oxide or halide with moments into a metal.", "r²SCAN can give a metal moments that are too large, or that the real one lacks, and can choose the wrong order."], "caution": "Some of these results are doubtful; see the notes after them.", "values": {"sites": {"Cu": {"Vzz_1e21_V_per_m2": -4.76, "asymmetry": 0.11, "Vzz_axis": "along c", "isotope": "63Cu", "quadrupole_coupling_size_MHz": 25.3, "highest_NQR_line_MHz": 12.7}, "In": {"Vzz_1e21_V_per_m2": 7.88, "asymmetry": 0.34, "isotope": "115In", "quadrupole_coupling_size_MHz": 147, "highest_NQR_line_MHz": 24.3}, "F1": {"Vzz_1e21_V_per_m2": 16.1, "asymmetry": 0.27}, "F2": {"Vzz_1e21_V_per_m2": -13.4, "asymmetry": 0.3}, "F3": {"Vzz_1e21_V_per_m2": 15.1, "asymmetry": 0.25}}}, "structure": {"cell": {"a": 9.262, "b": 6.766, "c": 4.258, "beta": 90.99}, "sites": [["Cu", "4i", 0.3833, 0, 0.7499], ["In", "2a", 0, 0, 0], ["F", "4i", 0.1825, 0, 0.7293], ["F", "4i", 0.4093, 0, 0.2489], ["F", "8j", 0.1092, 0.2234, 0.2459]], "relaxed_in": "r²SCAN", "starting_structure": "a calculated one from the Alexandria database"}, "ground_state": {"method": "r²SCAN", "program": "dft", "energy_above_hull_meV_per_atom": 41, "magnetic_order": "antiferromagnetic"}, "notes_on_the_results": {"notes": ["At Cu, a coarser mesh of k-points changes the gradient by 6%.", "By Löwdin's projections, Cu's d orbitals hold 8.94 electrons, and dxy + dx²−y² − (dxz + dyz)/2 − dz² is −0.33, with z along the axis of Vzz. These counts move charge from anions to cations, so they compare only between sites with like neighbours, and to about 0.03 electron. A positive imbalance makes Vzz more positive, but uneven p orbitals, which aren't counted, often outweigh it.", "At In, F1, F2 and F3, a coarser mesh of k-points may change the gradient by up to a quarter, or by 0.04 × 10²¹ V/m² where it is small.", "The remaining notes are on the crystal's structure and ground state.", "The ground state's Fermi level lies about 0.6 eV below a gap of about 0.6 eV, with 2 holes between them for every 22 atoms."]}, "run_times": {"this_property": ["r²SCAN single point with electric field gradients, 2 runs (22 atoms, spin-polarised): 2.0 min (378 k-points) and 4.2 min (704 k-points) on 16 vCPUs (AMD EPYC).", "r²SCAN single point (22 atoms, 360 k-points, spin-polarised): 2.7 min on 16 vCPUs (AMD EPYC).", "Together these used 2.4 vCPU-hours."]}}